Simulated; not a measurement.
{"formula": "Ba4US6", "space_group": "R-3c", "property": "relaxed structure and formation energy", "method": {"name": "r²SCAN+rVV10", "program": "dft", "known_error": "On compounds of Pa to Cm in our tests, with or without rVV10, it missed over 50 measured formation enthalpies by 0.07 to 0.08 eV per atom and 147 volumes by 2.2% on average. Its competing phases and elements may have used any of our builds. Put on one zero, their energies agreed within 0.13 meV per atom in nine of ten, but about one magnetic run in fifty ended in another state."}, "notes": ["A learned potential took the relaxation's first steps, and DFT finished it. No distortion of lower symmetry was looked for, except any that an order of spins or orbitals brings, so the crystal may be unstable against one.", "The values with spin–orbit coupling rest on a further run, with no atom moved and the spins started along c. All the others leave it out. With Pa to Cm we haven't tested the coupling's effect on the formation energy against measurement, and it can differ much between functionals and between programs.", "The hull is built from a list of measured and predicted phases of these elements, in the same method. Most of those were relaxed by a learned potential and then loosely by DFT, which in a few left the potential's cell as it was.", "In our tests the cohesive energies of Th to Cm missed by up to 1 eV per atom.", "A label such as Ba1 counts that element's sites, in the structure's order.", "The formation energy is relative to bcc Ba, α-U and orthorhombic S₈.", "Our list of phases has no other structure of this formula, so none was compared.", "A partly filled 5f shell has several states in r²SCAN, and a calculation can end in one that is up to 0.1 eV per atom above the lowest, with another gap and another ranking of the magnetic orders.", "The moments on uranium are the spins alone, without the orbital moment, which opposes the spin and is usually as large or larger. The real moments on uranium, and their order, may be quite different, or they may vanish.", "Uranium has no stable isotope, so this crystal is radioactive.", "With spin–orbit coupling a gap in r²SCAN+rVV10 is usually too narrow, so it needn't be nearer the real one than the gap without.", "r²SCAN+rVV10 can choose the wrong magnetic order, or give one to a crystal that really has none."], "caution": "Some of these results are doubtful; see the notes after them.", "values": {"formation_energy_eV_per_atom": -2.308, "energy_above_hull_meV_per_atom": 0, "cohesive_energy_eV_per_atom": 5.34, "band_gap_eV": 0.87, "gap_is_direct": false, "least_direct_gap_eV": 0.94, "density_g_per_cm3": 4.98, "volume_Å3_per_atom": 29.69, "magnetic_order": "antiferromagnetic", "kind_of_order_is_decided_in_this_method": false, "net_moment_μB_per_formula_unit": 0.0, "formation_energy_with_spin_orbit_eV_per_atom": -2.308, "band_gap_with_spin_orbit_eV": 0.59, "dimensions_of_bonding": 3, "is_polar": false, "nearest_neighbours_Å": {"U–S": 2.71, "Ba–S": 3.12}, "neighbours": {"Ba1": "6 S at 3.12 Å [distorted BaS₆ trigonal prism]", "Ba2": "8 S at 3.24 to 3.42 Å", "U": "6 S at 2.71 Å [US₆ octahedron]", "S": "1 U at 2.71 Å and 5 Ba at 3.12 to 3.42 Å"}, "shortest_distances_of_other_pairs_Å": {"Ba–U": 3.8}, "lowest_mixture_of_other_formulas": [{"formula": "Ba2US4", "space_group": "Pbam", "share_of_atoms": 0.636, "formation_energy_eV_per_atom": -2.22, "structure_is_from": "Alexandria"}, {"formula": "BaS", "space_group": "Fm-3m", "share_of_atoms": 0.364, "formation_energy_eV_per_atom": -2.448, "structure_is_from": "the Materials Project"}], "energy_above_that_mixture_meV_per_atom": -5}, "structure": {"cell": {"a": 12.207, "c": 15.185}, "sites": [["Ba", "6a", 0, 0, 0.25], ["Ba", "18e", 0.3715, 0, 0.25], ["U", "6b", 0, 0, 0], ["S", "36f", 0.027, 0.1923, 0.3955]], "relaxed_in": "r²SCAN+rVV10", "before_relaxation": {"source": "a guess, made by putting other elements into another crystal's structure, and relaxing or resizing it with learned potentials", "space_group": "R-3c", "cell": {"a": 12.304, "c": 15.231}, "sites": [["Ba", "6a", 0, 0, 0.25], ["Ba", "18e", 0.3733, 0, 0.25], ["U", "6b", 0, 0, 0], ["S", "36f", 0.0285, 0.1917, 0.3962]]}}, "notes_on_the_results": {"notes": ["Through its 6 S, Ba1 shares faces with 2 U, edges with 9 Ba, and corners with 6 Ba (Ba–S–Ba 165°). Through its 8 S, Ba2 shares faces with 4 Ba and 2 U, edges with 7 Ba, and corners with 6 Ba and 2 U. Through its 6 S, U shares faces with 8 Ba, and corners with 6 Ba.", "The relaxed crystal is itself among the listed phases, one built by analogy with a form of Ba₄USe₆.", "The magnetic order is undecided, since the lowest states are too close to rank with confidence. The spins lie 7.5 Å or more apart and hardly couple, so they would be paramagnetic at all but the lowest temperatures.", "The gap depends on the order: in r²SCAN+rVV10 and on the same k-points, another state, with a net moment of 2.0 μB per formula unit, has a gap that is 0.11 eV narrower.", "The band gap is indirect, from Γ to the zone-boundary point k = (0, 0, 1.5). The least direct gap lies at a point near k = (0.05, 0.1, 1.17). r²SCAN puts the filled 5f levels of uranium too high and the empty ones too low, so the real gap may be much wider than r²SCAN's. Here k is in the reciprocal axes of the conventional cell."]}, "run_times": {"relaxation_and_ground_state": ["The learned potential PET-OMat, first guess at the structure, which DFT may not use (22 atoms): 8 s on 4 vCPUs (AMD EPYC).", "r²SCAN+rVV10 single point, 9 runs (spin-polarised): from 10 s (22 atoms, 32 k-points, light settings) to 73 s (44 atoms, 16 k-points, light settings) on 16 vCPUs, summing to 5.5 min.", "r²SCAN+rVV10 single point (22 atoms, 32 k-points, light settings): 30 s on 4 vCPUs (Intel Xeon).", "r²SCAN+rVV10 relaxation (22 atoms, 32 k-points, spin-polarised, 5 steps): 7.0 min on 16 vCPUs (Intel Xeon).", "r²SCAN+rVV10 single point with band energies, 3 runs (22 atoms, spin-polarised): from 25 s (3×3×3 k-mesh, bands at 13 k-points) to 69 s (54 k-points, bands at 55 k-points) on 16 vCPUs, summing to 2.5 min.", "r²SCAN+rVV10+SOC single point with band energies, 2 runs (22 atoms, 3×3×3 k-mesh): 17 min (bands at 13 k-points) and 35 min (with a search for the band edges over many further k-points) on 16 vCPUs (Intel Xeon).", "Together these used 18 vCPU-hours."]}}